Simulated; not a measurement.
{"formula": "V3ICl7", "space_group": "P3m1", "property": "altermagnetism and spin splitting", "method": {"name": "r²SCAN+U+rVV10 (U = 1 eV on V)", "program": "dft", "known_error": "Its classing of a given order agreed with a second analysis for all 137 antiferromagnets in our tests, so it is as sure as the calculated order and structure."}, "notes": ["These values belong to the calculated collinear order, which may well not be the real one, and another order would have others.", "The values leave out spin–orbit coupling.", "The remaining notes are on the crystal's structure and ground state.", "r²SCAN+U+rVV10 can choose the wrong magnetic order, or give one to a crystal that really has none."], "caution": "The crystal's structure or ground state is in some doubt; see the notes after the results.", "structure": {"cell": {"a": 7.215, "c": 6.101}, "sites": [["V", "3d", 0.1704, 0.8296, 0], ["I", "1a", 0, 0, 0.2948], ["Cl", "1b", "1/3", "2/3", 0.7595], ["Cl", "3d", 0.4894, 0.5106, 0.2145], ["Cl", "3d", 0.8418, 0.1582, 0.7957]], "relaxed_in": "r²SCAN+U+rVV10 (U = 1 eV on V)", "starting_structure": "a guess, made by putting other elements into another crystal's structure, and relaxing or resizing it with learned potentials"}, "values": {"is_altermagnet": false, "largest_spin_moment_within_a_sphere_μB": 2.11}, "ground_state": {"method": "r²SCAN+U+rVV10", "program": "dft", "energy_above_hull_meV_per_atom": 37, "magnetic_order": "antiferromagnetic", "kind_of_order_is_decided_in_this_method": false}, "notes_on_the_results": {"notes": ["In the calculated order, spins are opposed in 2/3 of the V–V pairs at 3.53 Å and in none at 3.69 Å. The real crystal's pattern can be another.", "It isn't an altermagnet, since a translation takes one spin's atoms to the other's, which makes the two spins' bands the same at every k-point. None of the orders that were searched is one.", "The remaining notes are on the crystal's structure and ground state.", "The magnetic order is undecided, since the lowest states are too close to rank with confidence.", "In its magnetic order, a distortion strains the crystal by up to 0.6% and shifts atoms by up to 0.07 Å, which is averaged out in the structure that is given.", "The ground state's Fermi level lies about 0.2 eV above a gap of about 0.7 eV, with 2 electrons between them for every 22 atoms.", "The crystal comes out as a metal with its U, which suits insulators: a U favours moments, and an order of charges or orbitals that would open a gap can be missed."]}}